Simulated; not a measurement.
{"formula": "Hg2(AsO4)F", "space_group": "C2/c", "property": "point defect", "of": {"defect": "Cl on O's site", "site": ["O", "8f", 0.1358, 0.2995, 0.3575]}, "method": {"name": "r²SCAN supercell at one k-point, searched from several starting structures in PBEsol, relaxed in VASP, given its energies by single points in our DFT code, corrected for its size, and set against HSE06's band edges", "program": "VASP 6.6.1 for the supercells' structures, with our DFT code for their energies, our DFT code for the band edges and the permittivity, and pydefect 0.10.1 for the correction", "known_error": "Twenty donors' levels were 0.15 eV from measured ones on average, but the seven deeper than 0.1 eV were 0.4 off and the worst 1.4; formation energies were 0.5 eV off for Schottky and Frenkel pairs, nearly all in halides, and a like calculation of neutral oxygen vacancies was 0.8 eV off. All those tests but the oxygen vacancies' had VASP's energies for the supercells, and not our DFT code's. The cells weren't relaxed again in our DFT code, which would usually change the energies only slightly."}, "notes": ["Only the nearest neighbours are listed, so longer bonds may be left out.", "The remaining notes are on the crystal's structure and ground state.", "The gap in r²SCAN is typically 20 to 30% too narrow, by our tests."], "values": {"host_band_gap_eV": 2.21, "stable_charges": [1, 0], "transition_levels": [{"charges": "+1/0", "above_valence_band_eV": 2.18, "below_conduction_band_eV": 0.03, "kind": "shallow donor"}], "formation_energy_with_fermi_level_at_valence_band_top_eV": {"+1": -0.21, "0": 1.97, "-1": 4.88}, "formation_energy_with_fermi_level_in_mid_gap_eV": 0.89, "growth_for_these_energies": {"chemical_potentials_from_elements_at_0_K_eV": {"Cl": -1.2, "O": -0.59}, "in_equilibrium_with": ["Cl₂ gas at 1000 K and 1 bar", "solid Hg₃(AsO₄)₂ from the Materials Project", "solid HgF from the Materials Project", "solid HgAs₂O₆ from the Materials Project"]}}, "structure": {"cell": {"a": 14.915, "b": 6.748, "c": 11.815, "beta": 124.04}, "sites": [["Hg", "8f", 0.0527, 0.2473, 0.4868], ["Hg", "8f", 0.1518, 0.3871, 0.8414], ["As", "8f", 0.1777, 0.1076, 0.3053], ["O", "8f", 0.0852, 0.0593, 0.1381], ["O", "8f", 0.1358, 0.2995, 0.3575], ["O", "8f", 0.1878, 0.0847, 0.904], ["O", "8f", 0.2034, 0.3414, 0.6752], ["F", "8f", 0.0124, 0.4147, 0.8913]], "relaxed_in": "r²SCAN", "starting_structure": "a guess, made by putting other elements into another crystal's structure, and relaxing or resizing it with learned potentials"}, "ground_state": {"method": "r²SCAN", "program": "our DFT code", "energy_above_hull_meV_per_atom": 0, "magnetic_order": "none"}, "notes_on_the_results": {"notes": ["Charges from +1 to −1 were calculated, in a supercell of 96 atoms whose images lie 11.8 Å apart. There, at one mean-value k-point, away from Γ, VASP relaxed twelve defect structures with PBEsol, and then, with r²SCAN, the best at each charge that the defect held. A relaxation stops, often at its first step in the second functional, once it is predicted to gain under 4 meV more in the first or 8 meV in the second, and that gain is counted. One that runs out of steps may have up to 50 meV left. The size correction (after Kumagai and Oba) uses a static permittivity of 10.7 to 15.9 by axis. Of three sites it is on the one that is lowest at a charge of +1, by 0.30 and 0.44 eV in PBEsol. Its other charges were started only there, and on another site its levels may differ. Of the four sites that O has, only three were calculated.", "Aligned by the mean electrostatic potential, HSE06's valence-band top lies 0.70 eV below r²SCAN's, and its conduction-band bottom 0.39 eV above r²SCAN's, whose gap is 1.11 eV with the supercell's settings. These values leave out spin–orbit coupling, which narrows the ground state's gap by 0.05 eV. Unless it is said below, a deep level stays put while those edges move, so its depth changes by that edge's shift.", "The formation energies and levels are from single points in our DFT code with r²SCAN, at the same k-point, on the structures that VASP relaxed: the perfect cell's and the defect's at charges of +1 and −1. The elements' energies are our DFT code's too, as the chemical potentials are. The structures, the spins, the orbitals that decide which states count and the band masses are VASP's. So are r²SCAN's own gap and band edges above.", "The level (+1/0) is shallow: no deeper state of its electron was found by a search that began in PBEsol, and a hydrogen-like model with a calculated band mass of 0.33 free-electron masses binds it by roughly 0.03 eV. No negative state was found to be stable in the gap (though the crossing (+1/−1) lies only 0.34 eV inside the conduction band).", "At a charge of +1, it has 2 Hg at 2.37 to 2.80 Å and 1 O at 2.86 Å, where O had 1 As at 1.70 Å, 2 Hg at 2.15 to 2.47 Å and 1 O at 2.67 Å (of which 1 As is now 2.90 Å away), and lies 0.3 Å off the site, and one As atom has moved 1.4 Å away from the defect's site.", "At a charge of −1 it or the atoms near it can rearrange, but the best such structure that was found misses being stable by 0.71 eV where it comes nearest: it has 2 Hg at 2.38 to 2.54 Å and 2 O at 2.81 to 2.90 Å, where O had 1 As at 1.70 Å, 2 Hg at 2.15 to 2.47 Å and 2 O at 2.67 to 2.80 Å (of which 1 As is now 3.14 Å away), and one As atom has moved 1.5 Å away from the defect's site.", "By these energies the crystal can't form from F₂ and O₂ at 1000 K and 1 bar (−1.09 eV for F and −1.10 eV for O), so the growth that needs the least of those gases is taken, whether or not it is the best.", "At a charge of −1 the extra electrons spread widely from each of the search's usual starting structures that settled in PBEsol, whose conduction band lies too low. So three distorted starting structures were relaxed again at a k-point where that band lies 0.75 eV higher. The lowest structure that kept those electrons localised was relaxed in r²SCAN at the usual k-point, and kept them there too.", "With the Fermi level less than 0.21 eV above the valence-band top its energy is below zero, so it would form until it had pushed the Fermi level back. The supercell's shape and volume were held, and the strain around this Cl reaches its images, so the formation energies may be too high or too low."]}, "run_times": {"this_property": ["Our DFT code, r²SCAN single point (32 atoms, 24 k-points): 27 s on 4 vCPUs (Intel Xeon).", "Our DFT code, r²SCAN single point (32 atoms, 72 k-points): 18 s on 16 vCPUs (Intel Xeon).", "Our DFT code, HSE06 single point with band energies (32 atoms, 45 k-points, bands at 1 k-point): 8.7 min on 32 vCPUs (Intel Xeon).", "Our DFT code, r²SCAN single point with band energies (32 atoms, 45 k-points, bands at 4 k-points): 13 s on 16 vCPUs (AMD EPYC).", "Our DFT code, r²SCAN DFPT Γ-point phonons, permittivity and Born charges with their ground state (32 atoms, 60 k-points, further k-points of its own for the field's response): 14 min on 16 vCPUs (Intel Xeon).", "pydefect, finite-size charge corrections, 12 runs: 1 to 3 s each on 4 vCPUs, summing to 25 s.", "Our DFT code, r²SCAN single point, 3 runs (96 atoms, 1 k-point): from 22 s to 48 s (charged cell) on 4 vCPUs, summing to 1.9 min.", "Its runs, timed or not, include those on the perfect crystal, and any on an element, but not those behind its hull of competing phases."]}}